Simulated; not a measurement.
{"formula": "TiFeZn", "space_group": "I4mm", "property": "magnetic moments under pressure", "method": {"name": "r²SCAN, from cells of slightly less and more volume with the shape and atoms relaxed, at 0 K", "program": "dft", "known_error": "In our tests of r²SCAN on three strongly magnetic metals, the net moment's fall with pressure was within 12% of the measured one in two of them, but three times too small in YFe₂, and in 29 crystals whose d ln m/d ln V was 1 or more, another meta-GGA found no magnetic order in half, and typically differed by a factor of two in the rest."}, "notes": ["The remaining notes are on the crystal's structure and ground state.", "r²SCAN puts the magnetic metals Cr, Fe and Co too low in energy beside many of their compounds, so one that has been made can seem unstable, most of all where that element is among its competing phases.", "r²SCAN can give a metal moments that are too large, or that the real one lacks, and can choose the wrong order."], "structure": {"cell": {"a": 3.133, "c": 8.512}, "sites": [["Ti", "2a", 0, 0, 0], ["Fe", "2a", 0, 0, 0.3505], ["Zn", "2a", 0, 0, 0.6851]], "relaxed_in": "r²SCAN", "starting_structure": "a calculated one from the Alexandria database"}, "values": {"log_moment_slope_with_log_volume": 1.61, "hydrostatic_bulk_modulus_GPa": 116}, "ground_state": {"method": "r²SCAN", "program": "dft", "energy_above_hull_meV_per_atom": 125, "magnetic_order": "ferrimagnetic"}, "notes_on_the_results": {"notes": ["With 2% less and more volume (steps of 0.02 in ln V), and the shape and atoms relaxed, in the same magnetic order, the pressure changes by +2.42 and −2.23 GPa, which is a bulk modulus of 116 GPa. Each 1% of volume changes a by 0.33% and c by 0.34%.", "The integral of the spin density's size, which is 1.25 μB per atom, changes by −3.30% when squeezed and by +3.13% when stretched, so d ln m/d ln V is 1.61. The net moment changes by −0.028 and +0.025 μB per formula unit."]}, "run_times": {"this_property": ["r²SCAN relaxation in a fixed cell, 5 runs (3 atoms, 5,400 k-points, spin-polarised): from 17 s to 26 s (both of those: 1 step) on 16 vCPUs (Intel Xeon), summing to 1.9 min."]}}